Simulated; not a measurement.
{"formula": "MgTaB4", "space_group": "Immm", "property": "relaxed structure and formation energy", "method": {"name": "r²SCAN", "program": "dft", "known_error": "On alloys and other crystals with few anions or none in our tests, it missed measured formation enthalpies by 0.05 eV per atom and volumes by 1.5% on average. Its competing phases and elements may have used any of our builds. Put on one zero, their energies agreed within 0.13 meV per atom in nine of ten, but about one magnetic run in fifty ended in another state."}, "notes": ["A learned potential took the relaxation's first steps, and DFT finished it. No distortion of lower symmetry was looked for, except any that an order of spins or orbitals brings, so the crystal may be unstable against one.", "The values with spin–orbit coupling rest on a further run, with no atom moved. All the others leave it out.", "The hull is built from a list of measured and predicted phases of these elements, in the same method. Most of those were relaxed by a learned potential and then loosely by DFT, which in a few left the potential's cell as it was.", "In our tests the cohesive energies of 22 transition metals missed by 0.4 eV per atom on average, and a compound carries its elements' errors in proportion.", "The states at the Fermi level are averaged over about 0.1 eV.", "The formation energy is relative to hcp Mg, bcc Ta and α-rhombohedral B.", "Our list of phases has no other structure of this formula, so none was compared."], "values": {"formation_energy_eV_per_atom": -0.507, "energy_above_hull_meV_per_atom": 37, "cohesive_energy_eV_per_atom": 6.25, "band_gap_eV": 0.0, "states_at_fermi_level_per_eV_per_atom": 0.17, "unenhanced_sommerfeld_coefficient_mJ_per_K2_per_mol_of_atoms": 0.4, "density_g_per_cm3": 7.51, "volume_Å3_per_atom": 9.16, "magnetic_order": "none", "formation_energy_with_spin_orbit_eV_per_atom": -0.504, "band_gap_with_spin_orbit_eV": 0.0, "states_at_fermi_level_with_spin_orbit_per_eV_per_atom": 0.17, "dimensions_of_bonding": 3, "is_polar": false, "nearest_neighbours_Å": {"B–B": 1.76, "Mg–B": 2.44, "Ta–B": 2.45}, "neighbours": {"Mg": "12 B (8 at 2.44 and 4 at 2.46 Å)", "Ta": "12 B at 2.45 Å, 2 Ta at 3.05 Å and 4 Mg at 3.06 Å", "B": "3 B (1 at 1.76 and 2 at 1.77 Å), 3 Mg (2 at 2.44 and 1 at 2.46 Å) and 3 Ta at 2.45 Å"}, "shortest_distances_of_other_pairs_Å": {"Mg–Mg": 3.05}, "lowest_mixture_of_other_formulas": [{"formula": "MgTa2B6", "space_group": "R-3m", "share_of_atoms": 0.75, "formation_energy_eV_per_atom": -0.664, "structure_is_from": "our own calculations"}, {"formula": "MgB2", "space_group": "P6/mmm", "share_of_atoms": 0.25, "formation_energy_eV_per_atom": -0.182, "structure_is_from": "the Materials Project"}], "energy_above_that_mixture_meV_per_atom": 37}, "structure": {"cell": {"a": 3.052, "b": 5.306, "c": 6.788}, "sites": [["Mg", "2a", 0, 0, 0], ["Ta", "2c", 0.5, 0.5, 0], ["B", "8l", 0, 0.3346, 0.2511]], "relaxed_in": "r²SCAN", "before_relaxation": {"source": "a calculated one from the Open Quantum Materials Database", "space_group": "Immm", "cell": {"a": 3.054, "b": 5.315, "c": 6.794}, "sites": [["Mg", "2a", 0, 0, 0], ["Ta", "2c", 0.5, 0.5, 0], ["B", "8l", 0, 0.3347, 0.2507]]}}, "notes_on_the_results": {"notes": ["The relaxed crystal is itself among the listed phases, one from OQMD.", "No moments survive from a start with parallel spins."]}, "run_times": {"relaxation_and_ground_state": ["The learned potential PET-MAD, first guess at the structure, which DFT may not use (6 atoms): 16 s on 4 vCPUs (AMD EPYC).", "r²SCAN single point, 4 runs (6 atoms): from 6 s (192 k-points, spin-polarised) to 10 s (1,728 k-points) on 4 vCPUs (AMD EPYC), summing to 29 s.", "r²SCAN relaxation (6 atoms, 720 k-points, 6 steps): 11 s on 4 vCPUs (AMD EPYC).", "r²SCAN single point with band energies (6 atoms, 864 k-points, bands at 645 k-points): 5 s on 16 vCPUs (AMD EPYC).", "r²SCAN single point with density of states (6 atoms, 360 k-points, 2,880-point k-mesh for the density of states): 11 s on 4 vCPUs (AMD EPYC).", "r²SCAN+SOC single point with density of states (6 atoms, 360 k-points, 2,880-point k-mesh for the density of states): 12 s on 16 vCPUs (AMD EPYC).", "Together these used 9.0 vCPU-minutes."]}}